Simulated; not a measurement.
{"formula": "Y3VO6", "space_group": "Cmc2_1", "property": "lattice thermal conductivity", "of": {"temperature_K": 300}, "method": {"name": "the phonons' Boltzmann equation with three-phonon, four-phonon and isotope scattering but none by spins, and wave-like tunnelling between branches, on forces from r²SCAN+U", "program": "The DFT code, phono3py 4.13 and FourPhonon 1.3, with our own scripts for the force constants", "known_error": "In our test of r²SCAN near 300 K on 44 crystals that are bonded in three dimensions, it lay typically 13% above single crystals' measured values and 50% above polycrystals', and one in ten was off by a factor of 2. None of those was a metal or a magnet, or held hydrogen."}, "notes": ["The crystal is taken as perfectly ordered, and any mixing of its elements on one kind of site, as in a solid solution, would usually lower the conductivity, and greatly if their masses differ widely.", "The conductivity is a mean over directions, for the perfect lattice as it is at 0 K, whether or not that survives to this temperature.", "The force constants were fitted to the forces in 36 randomly displaced supercells, with Born charges found by perturbation theory with PBEsol+U, on the crystal as relaxed in that, with a U of 2.4 eV on V.", "The forces are those of the antiferromagnetic state that was calculated, at 0 K. Heat that the spins carry is left out, and so is their scattering of phonons. That scattering would lower the lattice's part, above all where the spins are disordered. In our test at 300 K, MnF₂, MnO and MnTe, and NiO and Fe₂O₃ with a U, came out at 0.7 to 1.4 times their measured conductivities, but Cr₂O₃ at 3.4 times.", "The strongest bonds set the cubic forces' share, which says little of a loosely held atom.", "The carriers' medians are weighted by the heat that each mode carries, and that of the free path needn't be the product of the other two. These medians follow whichever modes still carry the heat, so more scattering can raise them.", "Branches are counted from the lowest at each wavevector.", "The phonons' mesh has 450 wavevectors, and a listed mode's share of the heat is that of all its equivalent wavevectors together. The modes nearest Γ also stand for the longer waves that the mesh misses, so their shares, and those of the lowest frequencies, depend on the mesh.", "Tunnelling between branches is in the conductivity, and is left out of the shares of the heat and of the medians.", "An element's sites are numbered in the order in which the structure lists them.", "The heat capacity and the diffusivity too are the vibrations' alone.", "Wavevectors q are in the reciprocal axes of the conventional cell. After ≡ comes the shortest equivalent one.", "The remaining notes are on the crystal's structure and ground state.", "In our tests on oxides, the gap in r²SCAN with a U missed measured ones by 0.5 eV on average, and was about as often too wide as too narrow.", "r²SCAN+U can choose the wrong magnetic order, or give one to a crystal that really has none."], "caution": "The crystal's structure or ground state is in some doubt; see the notes after the results.", "structure": {"cell": {"a": 8.929, "b": 10.786, "c": 5.478}, "sites": [["Y", "4a", 0, 0.1038, 0], ["Y", "8b", 0.2032, 0.3857, 0.0537], ["V", "4a", 0, 0.3463, 0.5611], ["O", "4a", 0, 0.2763, 0.2444], ["O", "4a", 0, 0.4901, 0.8802], ["O", "8b", 0.149, 0.2539, 0.7442], ["O", "8b", 0.1588, 0.0138, 0.2773]], "relaxed_in": "r²SCAN+U (U = 1 eV on V)", "starting_structure": "a calculated one from the Alexandria database"}, "values": {"conductivity_W_per_m_K": 4.6, "conductivity_by_axis_W_per_m_K": {"a": 4.5, "b": 4.2, "c": 5.2}, "isotopically_pure_conductivity_W_per_m_K": 4.6, "conductivity_in_100_nm_grains_W_per_m_K": 3.2, "conductivity_by_axis_within_one_100_nm_grain_W_per_m_K": {"a": 2.9, "b": 2.8, "c": 4.0}, "frequency_below_which_heat_is_carried_in_100_nm_grains_cm-1": {"50%": 75, "90%": 239}, "percent_of_heat_by_the_lowest_three_branches_in_100_nm_grains": 65, "lattice_thermal_diffusivity_mm2_per_s": 1.8, "isochoric_heat_capacity_MJ_per_m3_K": 2.51, "heat_carriers": {"median_free_path_nm": 37, "median_speed_km_per_s": 3.3, "median_lifetime_ps": 11, "percent_of_heat_capacity_that_carries_half_the_heat": 0.52}, "frequency_below_which_heat_is_carried_cm-1": {"50%": 59, "90%": 180}, "percent_of_heat_by_frequency_cm-1": {"0 to 50": 37, "50 to 100": 41, "100 to 150": 9, "150 to 200": 5, "200 to 250": 2, "250 to 300": 1, "over 300": 5}, "percent_of_heat_by_branch": {"1": 24, "2": 33, "3": 20, "4": 4, "5": 1, "6": 1, "7 to 60": 17}, "modes_that_carry_the_most_heat": [{"branch": 3, "at": "q = (1/5, 0, 0)", "equivalent_wavevectors": 2, "frequency_cm-1": 51, "speed_km_per_s": 6.5, "lifetime_ps": 35, "percent_of_heat": 5.2}, {"branch": 2, "at": "q = (0, 1/5, 1/9)", "equivalent_wavevectors": 4, "frequency_cm-1": 40, "speed_km_per_s": 4.3, "lifetime_ps": 43, "percent_of_heat": 4.1}, {"branch": 2, "at": "q = (1/5, 1/5, 0)", "equivalent_wavevectors": 4, "frequency_cm-1": 37, "speed_km_per_s": 3.8, "lifetime_ps": 42, "percent_of_heat": 3.4}, {"branch": 3, "at": "q = (0, 1/5, 0)", "equivalent_wavevectors": 2, "frequency_cm-1": 44, "speed_km_per_s": 7.0, "lifetime_ps": 23, "percent_of_heat": 3.1}, {"branch": 2, "at": "q = (1/5, 1/5, 1/9)", "equivalent_wavevectors": 8, "frequency_cm-1": 45, "speed_km_per_s": 3.8, "lifetime_ps": 19, "percent_of_heat": 2.6}, {"branch": 2, "at": "q = (1/5, 0, 0)", "equivalent_wavevectors": 2, "frequency_cm-1": 25, "speed_km_per_s": 3.4, "lifetime_ps": 65, "percent_of_heat": 2.6}, {"branch": 1, "at": "q = (1/5, 1/5, 1/9)", "equivalent_wavevectors": 8, "frequency_cm-1": 43, "speed_km_per_s": 3.4, "lifetime_ps": 20, "percent_of_heat": 2.3}, {"branch": 1, "at": "q = (0, 0, 1/9)", "equivalent_wavevectors": 2, "frequency_cm-1": 23, "speed_km_per_s": 3.3, "lifetime_ps": 64, "percent_of_heat": 2.2}], "heat_capacity_weighted_anharmonic_linewidth_percent_of_frequency": 2.3, "cubic_forces_at_classical_thermal_displacements_percent_of_harmonic": 15, "four_phonon_percent_of_heat_carrying_phonons_scattering": 4, "tunnelling_percent_of_conductivity": 11}, "ground_state": {"method": "r²SCAN+U", "program": "dft", "energy_above_hull_meV_per_atom": 82, "magnetic_order": "antiferromagnetic"}, "notes_on_the_results": {"notes": ["The conductivity would be 4% higher without four-phonon scattering, and 1% lower in the relaxation-time approximation.", "Our own correction for the longest sound waves, which phono3py's mesh samples poorly, gives 15% of the conductivity.", "The grains' walls are taken to scatter every phonon. The conductivity in grains includes 0.49 W/(m K) of tunnelling, which was calculated again with the walls' scattering added to the modes' widths. The values by axis within one grain include tunnelling.", "Tunnelling isn't calculated again for the mean values without four-phonon scattering and with one isotope of each element, but is held at 0.49 W/(m K).", "By the fitted force constants, the lowest optical mode at Γ is 98 cm⁻¹, with 77% of its kinetic energy on Y (71% on Y2) and 13% on O; and the lowest mode of the waves that double the cell, at the zone-boundary point q = (1, 0, 0) ≡ (0, 1, 0), is 58 cm⁻¹, with 75% of its kinetic energy on Y (75% on Y2) and 21% on O. A mode can be low because its atoms are heavy, so these shares needn't show which atom is held most loosely.", "A separate calculation of its harmonic spectrum, by frozen waves, found no imaginary mode at its own wavevectors.", "The remaining notes are on the crystal's structure and ground state.", "Another structure of this formula, one from Alexandria in space group R-3, lies 60 meV per atom below the crystal."]}, "run_times": {"this_property": ["Drawing of randomly displaced supercells: 2 s on 4 vCPUs (AMD EPYC).", "r²SCAN+U single point, 40 runs (spin-polarised): from 1.7 min (160 atoms, 4 k-points) to 10 min (200 atoms, 9 k-points) on 16 vCPUs (Intel Xeon), summing to 2.5 h.", "PBEsol+U single point, 2 runs (40 atoms, 24 k-points, spin-polarised): 37 to 49 s each on 4 vCPUs (Intel Xeon).", "PBEsol+U single point (40 atoms, 90 k-points, spin-polarised): 36 s on 16 vCPUs (Intel Xeon).", "PBEsol+U search for the lowest filling of the orbitals (40 atoms, 4 k-points, spin-polarised, light settings): 2.5 min on 4 vCPUs (Intel Xeon).", "PBEsol+U relaxation (40 atoms, 24 k-points, spin-polarised, 8 steps): 34 s on 16 vCPUs (Intel Xeon).", "PBEsol+U single point with band energies, 2 runs (40 atoms, 90 k-points, spin-polarised): 57 s (bands at 16 k-points) and 86 s (bands at 59 k-points) on 16 vCPUs (Intel Xeon).", "PBEsol+U DFPT permittivity and Born charges with their ground state (40 atoms, 45 k-points, further k-points of its own for the field's response, spin-polarised): 2.5 min on 16 vCPUs (Intel Xeon).", "phono3py and FourPhonon, phonon Boltzmann transport with three-phonon scattering and randomly sampled four-phonon processes, after a fit of force constants to given forces (20 atoms, 450 three-phonon q-points): 4.8 min on 16 vCPUs (AMD EPYC).", "Together these used 44 vCPU-hours."]}}